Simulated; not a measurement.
{"formula": "SrSnS2", "space_group": "Cm", "property": "spin–orbit splittings at the band edges", "method": {"name": "r²SCAN with spin–orbit coupling", "program": "dft", "known_error": "In our tests on 11 semiconductors with no atom heavier than tellurium, r²SCAN's split-off energies were typically 5% under the measured ones (in Carrier and Wei, arXiv:cond-mat/0403409), while its gaps are usually too narrow, and its spin splittings have had only one test against measurement (Sakano et al., arXiv:1205.3005)."}, "notes": ["The bands, and so the gap, were made self-consistent with spin–orbit coupling, with no atom moved.", "Coordinates of k are in the reciprocal axes of the conventional cell."], "caution": "The crystal's structure or ground state is in some doubt; see the notes after the results.", "structure": {"cell": {"a": 5.958, "b": 5.909, "c": 5.965, "beta": 95.07}, "sites": [["Sr", "2a", 0, 0, 0], ["Sn", "2a", 0.517, 0, 0.4958], ["S", "2a", 0.0749, 0, 0.5029], ["S", "2a", 0.5035, 0, 0.06]], "relaxed_in": "r²SCAN+rVV10", "starting_structure": "a calculated one from the Alexandria database"}, "values": {"r²SCAN_gap_without_the_coupling_eV": 0.66, "r²SCAN_gap_with_the_coupling_eV": 0.63, "valence_top_at": "near k = (0.49, 0.49, −0.49)", "conduction_bottom_at": "near k = (0.49, 0.49, −0.49)", "valence_spin_splitting_meV": 45, "valence_spin_splitting_coefficient_α_eV_Å": 1.3, "conduction_spin_splitting_meV": 55, "conduction_spin_splitting_coefficient_α_eV_Å": 1.4}, "ground_state": {"method": "r²SCAN+rVV10", "program": "dft", "energy_above_hull_meV_per_atom": 30, "magnetic_order": "none"}, "notes_on_the_results": {"notes": ["Without the coupling, neither edge is a threefold level that lies clear of the other bands, so no split-off energy is given.", "Spins at the valence edge: the band's two branches lie 45 meV apart. The edge lies 0.022 Å⁻¹ from the zone-boundary point k = (0.5, 0.5, −0.5), where time reversal makes them meet, and 12 meV higher than the band there. Near that point they part by 2αk, with a linear coefficient α of 1.29 eV Å roughly along [1 3 1], 0.64 roughly along [3 0 −2], and next to nothing at right angles to both. The spins circle round the point at right angles to k, in Rashba's pattern. Their component along any one axis makes up at most 81% of their squared length, with each direction of k weighted by its splitting squared. The points that are equivalent to it, or nearly, have other axes, and over them all the share is 77%. Rashba's pattern makes up 87% of the spins' squared length, with the same weights.", "Spins at the conduction edge: the band's two branches lie 55 meV apart. The edge lies 0.022 Å⁻¹ from the zone-boundary point k = (0.5, 0.5, −0.5), where time reversal makes them meet, and 16 meV lower than the band there. Near that point they part by 2αk, with a linear coefficient α of 1.44 eV Å roughly along [2 3 0], 0.39 roughly along [3 −2 1], and 0.19 at right angles to both. The spins keep mostly to one axis, along [3 −2 −2]. Their component along it makes up 92% of their squared length, with each direction of k weighted by its splitting squared. The points that are equivalent to it, or nearly, have other axes, and over them all the share is 73%. Rashba's pattern makes up 34% of the spins' squared length, with the same weights.", "The remaining notes are on the crystal's structure and ground state.", "The crystal lies 30 meV per atom above another structure of this formula, one built by analogy with a form of BaSnS₂, in space group P2_1/c.", "At its size, the gap in r²SCAN+rVV10 is typically 20 to 40% too narrow, by our tests, and can be under half the real one."]}, "run_times": {"this_property": ["r²SCAN single point, 2 runs (4 atoms): 7 s (96 k-points) and 14 s (405 k-points) on 4 vCPUs (AMD EPYC).", "r²SCAN single point with band energies, 2 runs (4 atoms, 256 k-points): 12 s (bands at 38 k-points) and 17 s (bands at 309 k-points) on 4 vCPUs (AMD EPYC).", "r²SCAN+SOC single point with band energies (4 atoms, 147 k-points, with a search for the band edges over many further k-points): 12 s on 16 vCPUs (AMD EPYC).", "Together these used 6.5 vCPU-minutes."]}}